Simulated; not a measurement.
{"series": "Ions by the loss of F from GeF2Clₙ, in the gas", "what_changes": "the number of Cl ligands, n", "about": "These values are gathered from the members' own records, and the series may have further members that aren't given here. A pair of members is compared in the methods that have both. The methods disagree on it if two put it in opposite orders, each by more than any stated margin, and it's otherwise too close to tell if one is within that margin. Signs are counted likewise. A percentage is null where the mean size is within the margin. Agreement between methods doesn't show that they're right.", "quantities": [{"quantity": "the threshold at 0 K of dissociative attachment, with the electron on what is lost, in eV", "methods_and_checks": ["A threshold is the least energy that an electron has to bring for the parts at rest, with no barrier or resonance calculated, and a negative one means that the step gives out energy. Single points in PySCF, in a triple-zeta basis with diffuse functions (quadruple zeta for CCSD(T)), on ωB97X-D3(BJ) structures, with a shared spin–orbit shift and, unless the value is vertical, zero-point energy. A member may never have been made. Each ion has the lowest form that any start reached. Other isomers weren't searched for, and may lie lower. Thresholds of attachment aren't checked against measurements."], "members": [{"member": "e⁻ + GeF2 → GeF + F⁻", "ωB97M-V": 2.3, "PBE0-D3(BJ)": 2.28, "r²SCAN-D4": 2.36, "B2GP-PLYP-D3(BJ)": 2.27, "CCSD(T)": 2.32}, {"member": "e⁻ + GeF2Cl → GeFCl + F⁻", "ωB97M-V": -0.37, "PBE0-D3(BJ)": -0.2, "r²SCAN-D4": -0.06, "B2GP-PLYP-D3(BJ)": -0.32, "CCSD(T)": -0.3}, {"member": "e⁻ + GeF2Cl2 → GeFCl2 + F⁻", "ωB97M-V": 1.79, "PBE0-D3(BJ)": 1.76, "r²SCAN-D4": 1.78, "B2GP-PLYP-D3(BJ)": 1.81, "CCSD(T)": 1.96}], "agreement": {"margin": 0.05, "all methods": {"on_each_member's_sign": {"agree": 3, "disagree": 0}, "on_each_pair's_order": {"agree": 3, "disagree": 0}}, "PBE0-D3(BJ) against ωB97M-V": {"on_each_member's_sign": {"agree": 3, "disagree": 0}, "on_each_pair's_order": {"agree": 3, "disagree": 0}, "mean_difference": 0.04, "mean_absolute_difference_as_percent_of_the_mean_size": 4.9, "mean_absolute_difference_in_changes_between_members_as_percent_of_their_mean_size": 7.5}, "r²SCAN-D4 against ωB97M-V": {"on_each_member's_sign": {"agree": 3, "disagree": 0}, "on_each_pair's_order": {"agree": 3, "disagree": 0}, "mean_difference": 0.12, "mean_absolute_difference_as_percent_of_the_mean_size": 8.5, "mean_absolute_difference_in_changes_between_members_as_percent_of_their_mean_size": 12.0}, "B2GP-PLYP-D3(BJ) against ωB97M-V": {"on_each_member's_sign": {"agree": 3, "disagree": 0}, "on_each_pair's_order": {"agree": 3, "disagree": 0}, "mean_difference": 0.0133, "mean_absolute_difference_as_percent_of_the_mean_size": 2.2, "mean_absolute_difference_in_changes_between_members_as_percent_of_their_mean_size": 3.0}, "CCSD(T) against ωB97M-V": {"on_each_member's_sign": {"agree": 3, "disagree": 0}, "on_each_pair's_order": {"agree": 3, "disagree": 0}, "mean_difference": 0.0867, "mean_absolute_difference_as_percent_of_the_mean_size": 5.8, "mean_absolute_difference_in_changes_between_members_as_percent_of_their_mean_size": 5.6}}}, {"quantity": "the threshold at 0 K of dissociative ionisation, in eV", "methods_and_checks": ["A threshold is the least energy that an electron has to bring for the parts at rest, with no barrier or resonance calculated, and a negative one means that the step gives out energy. Single points in PySCF, in a triple-zeta basis with diffuse functions (quadruple zeta for CCSD(T)), on ωB97X-D3(BJ) structures, with a shared spin–orbit shift and, unless the value is vertical, zero-point energy. A member may never have been made. Each ion has the lowest form that any start reached. Other isomers weren't searched for, and may lie lower. The check that follows covers only the members that are marked as within it. On 16 measured thresholds of dissociative ionisation (of halomethanes, three hydrides and three carbonyls), ωB97M-V is off by a mean of 0.25 eV (2.1%), which passes the limit of 3% that was set beforehand, as do its trends."], "members": [{"member": "e⁻ + GeF2 → GeF⁺ + F + 2 e⁻", "ωB97M-V": 13.06, "PBE0-D3(BJ)": 13.07, "r²SCAN-D4": 13.28, "B2GP-PLYP-D3(BJ)": 13.1, "CCSD(T)": 13.16}, {"member": "e⁻ + GeF2Cl → GeFCl⁺ + F + 2 e⁻", "ωB97M-V": 13.69, "PBE0-D3(BJ)": 13.64, "r²SCAN-D4": 13.81, "B2GP-PLYP-D3(BJ)": 13.72, "CCSD(T)": 13.81}, {"member": "e⁻ + GeF2Cl2 → GeFCl2⁺ + F + 2 e⁻", "ωB97M-V": 14.01, "PBE0-D3(BJ)": 13.9, "r²SCAN-D4": 14.06, "B2GP-PLYP-D3(BJ)": 14.02, "CCSD(T)": 14.13}], "agreement": {"margin": 0.05, "all methods": {"on_each_member's_sign": {"agree": 3, "disagree": 0}, "on_each_pair's_order": {"agree": 3, "disagree": 0}}, "PBE0-D3(BJ) against ωB97M-V": {"on_each_member's_sign": {"agree": 3, "disagree": 0}, "on_each_pair's_order": {"agree": 3, "disagree": 0}, "mean_difference": -0.05, "mean_absolute_difference_as_percent_of_the_mean_size": 0.4, "mean_absolute_difference_in_changes_between_members_as_percent_of_their_mean_size": 12.6}, "r²SCAN-D4 against ωB97M-V": {"on_each_member's_sign": {"agree": 3, "disagree": 0}, "on_each_pair's_order": {"agree": 3, "disagree": 0}, "mean_difference": 0.13, "mean_absolute_difference_as_percent_of_the_mean_size": 1.0, "mean_absolute_difference_in_changes_between_members_as_percent_of_their_mean_size": 17.9}, "B2GP-PLYP-D3(BJ) against ωB97M-V": {"on_each_member's_sign": {"agree": 3, "disagree": 0}, "on_each_pair's_order": {"agree": 3, "disagree": 0}, "mean_difference": 0.0267, "mean_absolute_difference_as_percent_of_the_mean_size": 0.2, "mean_absolute_difference_in_changes_between_members_as_percent_of_their_mean_size": 3.2}, "CCSD(T) against ωB97M-V": {"on_each_member's_sign": {"agree": 3, "disagree": 0}, "on_each_pair's_order": {"agree": 3, "disagree": 0}, "mean_difference": 0.113, "mean_absolute_difference_as_percent_of_the_mean_size": 0.8, "mean_absolute_difference_in_changes_between_members_as_percent_of_their_mean_size": 2.1}}}, {"quantity": "the threshold at 0 K of dissociative attachment, with the electron on what remains, in eV", "methods_and_checks": ["A threshold is the least energy that an electron has to bring for the parts at rest, with no barrier or resonance calculated, and a negative one means that the step gives out energy. Single points in PySCF, in a triple-zeta basis with diffuse functions (quadruple zeta for CCSD(T)), on ωB97X-D3(BJ) structures, with a shared spin–orbit shift and, unless the value is vertical, zero-point energy. A member may never have been made. Each ion has the lowest form that any start reached. Other isomers weren't searched for, and may lie lower. Thresholds of attachment aren't checked against measurements."], "members": [{"member": "e⁻ + GeF2 → GeF⁻ + F", "ωB97M-V": 4.73, "PBE0-D3(BJ)": 4.46, "r²SCAN-D4": 4.53, "B2GP-PLYP-D3(BJ)": 4.7, "CCSD(T)": 4.7}, {"member": "e⁻ + GeF2Cl → GeFCl⁻ + F", "ωB97M-V": 1.88, "PBE0-D3(BJ)": 1.85, "r²SCAN-D4": 2.01, "B2GP-PLYP-D3(BJ)": 1.94, "CCSD(T)": 1.95}, {"member": "e⁻ + GeF2Cl2 → GeFCl2⁻ + F", "ωB97M-V": 1.26, "PBE0-D3(BJ)": 1.25, "r²SCAN-D4": 1.37, "B2GP-PLYP-D3(BJ)": 1.37, "CCSD(T)": 1.47}], "agreement": {"margin": 0.05, "all methods": {"on_each_member's_sign": {"agree": 3, "disagree": 0}, "on_each_pair's_order": {"agree": 3, "disagree": 0}}, "PBE0-D3(BJ) against ωB97M-V": {"on_each_member's_sign": {"agree": 3, "disagree": 0}, "on_each_pair's_order": {"agree": 3, "disagree": 0}, "mean_difference": -0.103, "mean_absolute_difference_as_percent_of_the_mean_size": 3.9, "mean_absolute_difference_in_changes_between_members_as_percent_of_their_mean_size": 7.5}, "r²SCAN-D4 against ωB97M-V": {"on_each_member's_sign": {"agree": 3, "disagree": 0}, "on_each_pair's_order": {"agree": 3, "disagree": 0}, "mean_difference": 0.0133, "mean_absolute_difference_as_percent_of_the_mean_size": 5.6, "mean_absolute_difference_in_changes_between_members_as_percent_of_their_mean_size": 9.5}, "B2GP-PLYP-D3(BJ) against ωB97M-V": {"on_each_member's_sign": {"agree": 3, "disagree": 0}, "on_each_pair's_order": {"agree": 3, "disagree": 0}, "mean_difference": 0.0467, "mean_absolute_difference_as_percent_of_the_mean_size": 2.5, "mean_absolute_difference_in_changes_between_members_as_percent_of_their_mean_size": 4.0}, "CCSD(T) against ωB97M-V": {"on_each_member's_sign": {"agree": 3, "disagree": 0}, "on_each_pair's_order": {"agree": 3, "disagree": 0}, "mean_difference": 0.0833, "mean_absolute_difference_as_percent_of_the_mean_size": 3.9, "mean_absolute_difference_in_changes_between_members_as_percent_of_their_mean_size": 6.9}}}]}